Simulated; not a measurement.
{"formula": "LaCu3Rh4O12", "space_group": "Im-3", "property": "plasma frequency and Fermi velocity", "method": {"name": "r²SCAN+U (U = 3 eV on Cu)", "program": "The DFT code and BoltzTraP2 26.3.1", "known_error": "In our tests on 28 metals, its plasma frequencies missed the measured ones by 13% in the median and were mostly too high, most of all in the magnets Fe and FeSn, at 1.7 and 2.6 times the measured."}, "notes": ["BoltzTraP2 interpolated the bands from 61 irreducible k-points. The sums over the Fermi surface are at 300 K, without spin–orbit coupling. The plasma frequency is Drude's, unscreened. All electrons are taken to have one mean free path λ, which isn't calculated. Correlations that make electrons heavier are left out.", "These figures depend on the U, and this method can leave a real Mott insulator metallic.", "These are the figures of the magnetic order that is given, and can change much with that order.", "The remaining notes are on the crystal's structure and ground state.", "r²SCAN+U can choose the wrong magnetic order, or give one to a crystal that really has none."], "caution": "The crystal's structure or ground state is in some doubt; see the notes after the results.", "structure": {"cell": {"a": 7.486}, "sites": [["La", "2a", 0, 0, 0], ["Cu", "6b", 0, 0.5, 0.5], ["Rh", "8c", 0.25, 0.25, 0.25], ["O", "24g", 0, 0.174, 0.3062]], "relaxed_in": "r²SCAN+U (U = 3 eV on Cu)", "starting_structure": "a calculated one from the Alexandria database"}, "values": {"plasma_frequency_eV": 1.56, "rms_fermi_velocity_1e5_m_per_s": 2.74, "resistivity_times_mean_free_path_1e-16_ohm_m2": 57.9, "spin_polarisation_of_current_percent": -100}, "ground_state": {"method": "r²SCAN+U", "program": "dft", "energy_above_hull_meV_per_atom": 8, "magnetic_order": "ferromagnetic", "kind_of_order_is_decided_in_this_method": false}, "notes_on_the_results": {"notes": ["The mean plasma frequency is 0.04 eV for the majority spin and 1.56 eV for the minority spin, which add in squares. In these sums the two spins have 0.00 and 0.13 states per eV and atom. With one relaxation time, the current's spin polarisation is 100%, in favour of the minority spin.", "The remaining notes are on the crystal's structure and ground state.", "The magnetic order is undecided, since the lowest states are too close to rank with confidence.", "The Rh ions lie on a symmetry axis and, by a rough count from the net moment, may have their d level partly filled, and no run started from a Jahn–Teller distortion that alternates from ion to ion. So r²SCAN+U could have missed a gap that needs such a distortion, or an order of the orbitals or charges.", "The ground state's Fermi level lies about 0.6 eV below a gap of about 0.3 eV, with 3 holes between them for every 20 atoms.", "The crystal comes out as a metal with its U, which suits insulators: a U favours moments, and an order of charges or orbitals that would open a gap can be missed.", "The ground state leaves out spin–orbit coupling, which is strong on Rh, and can change or remove the moments, and with them the order and any gap."]}, "run_times": {"this_property": ["r²SCAN+U single point with band energies, 3 runs (20 atoms, 8×8×8 k-mesh, spin-polarised): from 10 s (bands at 24 k-points) to 58 s (bands at 320 k-points) on 16 vCPUs (AMD EPYC), summing to 93 s.", "BoltzTraP2, band interpolation and Boltzmann transport, 2 runs (20 atoms): 7 s (12 bands, 24 irreducible k-points) and 7 s (13 bands, 61 irreducible k-points) on 4 vCPUs (AMD EPYC).", "Together these used 26 vCPU-minutes."]}}